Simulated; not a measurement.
{"formula": "ZnCr2S4", "space_group": "Fd-3m", "property": "relaxed structure and ground state", "method": {"name": "PBE+D3", "program": "dft", "in_general": "The crystal is relaxed with density functional theory in a plane-wave PAW code, using PBE+D3, with spin. That is PBE, a GGA functional, with the D3(BJ) correction for dispersion forces. DFT starts from a learned potential's guess (PET-MAD or PET-OMat) where that lies near the starting structure, and from the starting structure too where the guess goes far. A few collinear magnetic orders are tried wherever a moment survives, and the relaxation keeps the starting symmetry unless such an order lowers it. All this is at 0 K, for perfectly ordered crystals, without zero-point energy, spin–orbit coupling or a Hubbard U."}, "caution": "Some of these results are doubtful; see the notes after them.", "structure": {"origin_choice": 2, "cell": {"a": 9.965}, "sites": [["Zn", "8a", 0.125, 0.125, 0.125], ["Cr", "16d", 0.5, 0.5, 0.5], ["S", "32e", 0.2594, 0.2594, 0.2594]], "relaxed_in": "PBE+D3", "starting_structure": "a measured one from the Crystallography Open Database", "before_relaxation": {"space_group": "Fd-3m", "origin_choice": 2, "cell": {"a": 9.974}, "sites": [["Zn", "8a", 0.125, 0.125, 0.125], ["Cr", "16d", 0.5, 0.5, 0.5], ["S", "32e", 0.2596, 0.2596, 0.2596]]}}, "values": {"volume_Å3_per_atom": 17.67, "density_g_per_cm3": 4.0, "formation_energy_eV_per_atom": -0.868, "band_gap_eV": 0.81, "least_direct_gap_eV": 0.9, "magnetic_order": "antiferromagnetic", "net_spin_moment_μB_per_formula_unit": 0.0, "largest_atomic_spin_moment_μB": 2.6}, "measured": ["Measured at an unlisted temperature: a = 9.974 Å (Wittlinger et al., Physics and Chemistry of Minerals, 1997; COD 9006521). The relaxed volume is 0.3% smaller. In the measured cell, the relaxed fractional coordinates put every atom within 0.01 Å of its measured place."], "notes_on_the_results": {"notes": ["Relaxed ZnCr₂S₄: space group Fd-3m, 14 atoms in the primitive cell, 17.67 Å³ per atom, 4.00 g/cm³", "Neighbours: Zn has 4 S at 2.32 Å [ZnS₄ tetrahedron]. Cr has 6 S at 2.40 Å [CrS₆ octahedron, angles 85 to 95°]. S has 1 Zn at 2.32 Å and 3 Cr at 2.40 Å. The shortest Cr–Cr distance is 3.52 Å.", "Formation energy: −0.868 eV per atom, from hcp Zn (space group P6_3/mmc), antiferromagnetic bcc Cr (space group Im-3m) and orthorhombic S₈ (space group Fddd).", "D3's coefficients for Cr aren't steady in this crystal. As its lengths go from 85% to 102%, their change moves D3's energy by 116 meV per atom, by the program s-dftd3. In our tests of HSE06+D3, crystals in which it moved by over 8 meV per atom typically came out 2% larger in volume than in r²SCAN+rVV10, and others 3% smaller. So this cell and its energy may be false.", "Magnetism: antiferromagnetic, with no net moment. Spins are opposed in 1/3 of the Cr–Cr pairs at 3.52 Å. The spins form (100) layers 2.5 Å apart, two up and two down. The moments within atomic spheres, whose radii are about 0.4 of each atom's shortest bond and so grow with it, are Cr ±2.60; S ±0.06 and 0.00 μB.", "This is the lowest state found from six collinear starts. On the structure relaxed from parallel spins, rougher runs with fewer k-points give the states these energies in meV per Cr, by the share of Cr–Cr pairs that are opposed: this order (1/3 at 3.53 Å and 2/3 at 6.11 Å), −12.3; 2/3 at 3.53 Å and 1/3 at 6.11 Å, −5.6; parallel, 0; half at 3.53 Å and half at 6.11 Å, +4.7. With each relaxed and with the full k-points, this state lies 17.1 meV per Cr below parallel spins. The list leaves out further states, from +6.5 up. In the list, the state at 0 is a metal.", "This order strains the crystal by up to 0.4% and shifts atoms by up to 0.02 Å, which is averaged out in the structure above.", "Band gap (PBE+D3): 0.81 eV, indirect. The least direct gap is 0.90 eV. That is in the zone of the magnetic cell, which is twice as large as the crystal's primitive cell and folds its bands."], "on_the_method": {"caveats": ["D3's coefficients for Cr aren't steady in this crystal. As its lengths go from 85% to 102%, their change moves D3's energy by 116 meV per atom, by the program s-dftd3. In our tests of HSE06+D3, crystals in which it moved by over 8 meV per atom typically came out 2% larger in volume than in r²SCAN+rVV10, and others 3% smaller. So this cell and its energy may be false.", "D3's coefficients change steeply with this crystal's size, which may have given it a false cell, energy, modulus or magnetic order."]}}, "run_times": {"this_calculation": ["PBE+D3 single point, 11 runs: from 5 s (14 atoms, 5×5×5 k-mesh, light settings) to 22 s (28 atoms, 64 k-points, spin-polarised, light settings) on 4 vCPUs (AMD EPYC), summing to 2.0 min.", "PBE+D3 single point (28 atoms, 216 k-points, spin-polarised): 15 s on 16 vCPUs (AMD EPYC).", "PBE+D3 relaxation, 2 runs (spin-polarised): 9 s (14 atoms, 6×6×6 k-mesh, 5 steps) and 12 s (28 atoms, 36 k-points, 8 steps) on 16 vCPUs.", "PBE+D3 single point with band energies, 2 runs (28 atoms, 216 k-points, spin-polarised): 27 s (bands at 6 k-points) and 32 s (bands at 40 k-points) on 16 vCPUs.", "s-dftd3, D3 dispersion energies at several volumes (14 atoms): 1 s on 4 vCPUs (AMD EPYC).", "Together these used 34 vCPU-minutes."]}}